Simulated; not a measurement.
{"formula": "C17H14N2O4", "space_group": "P-1", "property": "Bader charges", "method": {"name": "r²SCAN+rVV10, with Bader's analysis of the density", "program": "our DFT code", "known_error": "In our tests on over 100 crystals, our DFT code's and VASP's mean charges of an element differed by 0.01 e in the median, and by about 0.3 e at most, in perchlorates, where our DFT code's match a calculation with all the electrons."}, "notes": ["Sites are numbered by element in the order of the structure's list, and are given only where an element's atoms differ by 0.05 e or more.", "A Bader charge is not an oxidation state: in a salt it's usually smaller, and in an alloy it also counts how the atoms share the space.", "Our own script averages the atoms' charges, and gives any maximum of the density on a bond between two like atoms of a non-metal or metalloid to those atoms.", "The remaining notes are on the crystal's structure and ground state.", "In a crystal of molecules, the gap in r²SCAN+rVV10 was typically 35 to 45% narrower than by G₀W₀ in our tests."], "values": {"mean_charges_e": {"C": 0.24, "H": 0.17, "O": -1.1, "N": -1.02}, "charges_of_unlike_sites_e": {"C1": -0.04, "C2": 0.55, "C3": -0.02, "C4": 0.58, "C5": -0.04, "C6": 0.0, "C7": 0.02, "C8": -0.01, "C9": 0.55, "C10": 0.03, "C11": 0.42, "C12": -0.04, "C13": -0.02, "C14": -0.05, "C15": 0.45, "C16": 1.66, "C17": 0.02, "H1": 0.07, "H2": 0.07, "H3": 0.11, "H4": 0.65, "H5": 0.09, "H6": 0.06, "H7": 0.18, "H8": 0.12, "H9": 0.64, "H10": 0.07, "H11": 0.1, "H12": 0.1, "H13": 0.06, "H14": 0.08, "O1": -1.24, "O2": -1.25, "O3": -1.26, "O4": -0.65, "N1": -1.33, "N2": -0.71}, "mean_basin_volumes_Å3": {"C": 9.8, "H": 5.3, "O": 17.1, "N": 11.6}}, "structure": {"cell": {"a": 6.339, "b": 7.086, "c": 15.904, "alpha": 86.34, "beta": 79.4, "gamma": 70.94}, "sites": [["C", "2i", 0.017, 0.438, 0.1637], ["C", "2i", 0.0669, 0.2578, 0.4454], ["C", "2i", 0.0921, 0.97, 0.6415], ["C", "2i", 0.0935, 0.6395, 0.8873], ["C", "2i", 0.0945, 0.4843, 0.7564], ["C", "2i", 0.116, 0.0552, 0.3231], ["C", "2i", 0.1404, 0.8934, 0.1847], ["C", "2i", 0.1964, 0.1702, 0.3696], ["C", "2i", 0.2131, 0.8732, 0.5662], ["C", "2i", 0.2405, 0.9711, 0.2394], ["C", "2i", 0.2539, 0.8211, 0.1052], ["C", "2i", 0.3158, 0.638, 0.8569], ["C", "2i", 0.3162, 0.4827, 0.7255], ["C", "2i", 0.4239, 0.5616, 0.7769], ["C", "2i", 0.43, 0.0989, 0.8723], ["C", "2i", 0.4376, 0.3898, 0.6422], ["C", "2i", 0.4613, 0.9719, 0.2079], ["H", "2i", -0.031, 0.8897, 0.2032], ["H", "2i", 0.0102, 0.4253, 0.7161], ["H", "2i", 0.1295, 0.3435, 0.4831], ["H", "2i", 0.1696, 0.2752, 0.0214], ["H", "2i", 0.161, 0.0676, 0.6692], ["H", "2i", 0.1898, 0.435, 0.1399], ["H", "2i", 0.1843, 0.7608, 0.06], ["H", "2i", 0.2618, 0.0975, 0.9004], ["H", "2i", 0.2828, 0.652, 0.441], ["H", "2i", 0.3559, 0.1974, 0.3475], ["H", "2i", 0.3768, 0.8868, 0.5376], ["H", "2i", 0.4001, 0.6938, 0.8983], ["H", "2i", 0.4032, 0.4418, 0.2465], ["H", "2i", 0.4476, 0.9706, 0.7545], ["O", "2i", -0.0055, 0.7181, 0.9647], ["O", "2i", 0.3685, 0.5749, 0.3842], ["O", "2i", 0.3668, 0.2866, 0.6027], ["O", "2i", 0.43, 0.2426, -0.0012], ["N", "2i", 0.1369, 0.7596, 0.5237], ["N", "2i", 0.4676, 0.8251, 0.0771]], "relaxed_in": "r²SCAN+rVV10", "starting_structure": "a measured one from the Crystallography Open Database"}, "ground_state": {"method": "r²SCAN+rVV10", "program": "our DFT code", "energy_above_hull_meV_per_atom": 243, "magnetic_order": "none"}, "notes_on_the_results": {"notes": ["The remaining notes are on the crystal's structure and ground state.", "Its volume ends 7% smaller than in the measured structure from which it began. The calculation leaves out thermal and zero-point expansion."]}, "run_times": {"this_property": ["Our DFT code, r²SCAN+rVV10 single point with Bader charges (74 atoms, 72 k-points): 62 s on 16 vCPUs (AMD EPYC)."]}}